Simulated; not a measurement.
{"formula": "Zn5Te4Se", "space_group": "P3m1", "property": "Seebeck coefficient against doping and temperature", "of": {"carriers": "electrons"}, "method": {"name": "Boltzmann equation at a constant relaxation time, on r²SCAN's bands with spin–orbit coupling and without rVV10", "program": "The DFT code and BoltzTraP2 26.3.1", "known_error": "In our tests on 18 doped crystals with gaps under 1 eV in r²SCAN, it missed 76 measured coefficients by 24 μV/K in the median, and nine in ten by under 100. Our checks add no k-points between the lines that a note describes, so a value can occasionally be off by several times what they show, above all where many bands cross near an edge, as in a supercell."}, "notes": ["Each mass is that of one parabolic band with as many electrons and the same conductivity or Seebeck coefficient. Those are of the electrons alone, and count the undoped crystal's own among them.", "While one sign of carrier conducts, the coefficient depends on how the relaxation time changes with energy, and not on its length. The second set of values has scattering in proportion to the density of states, which in doped crystals missed measurements by more, nearly always falling short, and sometimes had the wrong sign.", "The highest power factor is sought among the dopings of 10¹⁷ to 10²¹ per cm³ that give the coefficient the carriers' own sign, and leave the Fermi level within 0.5 eV of the gap.", "Doping only moves the Fermi level in the static crystal's bands, which is crude at 10²¹ per cm³. Phonon drag and polarons are left out, and whether the crystal can be so doped or so heated isn't calculated.", "The remaining notes are on the crystal's structure and ground state.", "Without spin–orbit coupling, a narrow gap in r²SCAN+rVV10 of a compound of Sb, Te, Hg or Tl can be too wide as well as too narrow.", "With spin–orbit coupling a gap in r²SCAN+rVV10 is usually too narrow, so it needn't be nearer the real one than the gap without."], "caution": "Some of these results are doubtful; see the notes after them.", "structure": {"cell": {"a": 4.231, "c": 34.802}, "sites": [["Zn", "1a", 0, 0, 0], ["Zn", "1a", 0, 0, 0.193], ["Zn", "1a", 0, 0, 0.3863], ["Zn", "1a", 0, 0, 0.5911], ["Zn", "1a", 0, 0, 0.7955], ["Zn", "1b", "1/3", "2/3", 0.1024], ["Zn", "1b", "1/3", "2/3", 0.2957], ["Zn", "1b", "1/3", "2/3", 0.4888], ["Zn", "1b", "1/3", "2/3", 0.6933], ["Zn", "1b", "1/3", "2/3", 0.8978], ["Te", "1a", 0, 0, 0.0756], ["Te", "1a", 0, 0, 0.2689], ["Te", "1a", 0, 0, 0.4622], ["Te", "1a", 0, 0, 0.6666], ["Te", "1a", 0, 0, 0.8711], ["Te", "1b", "1/3", "2/3", 0.5644], ["Te", "1b", "1/3", "2/3", 0.7689], ["Te", "1b", "1/3", "2/3", 0.9733], ["Se", "1b", "1/3", "2/3", 0.1728], ["Se", "1b", "1/3", "2/3", 0.3661]], "relaxed_in": "r²SCAN+rVV10", "starting_structure": "a calculated one from the Alexandria database"}, "values": {"net_doping_per_cm3": [1e+18, 1e+19, 1e+20, 1e+21], "seebeck_coefficient_microvolt_per_K": {"300 K": [-285, -111, -18, null], "600 K": [-363, -172, -40, null], "900 K": [-395, -212, -64, null]}, "seebeck_coefficient_with_scattering_by_density_of_states_microvolt_per_K": {"300 K": [-236, -90, -2, null], "600 K": [-331, -150, -6, null], "900 K": [-374, -188, -19, null]}, "seebeck_coefficient_by_axis_microvolt_per_K": {"a": {"300 K": [-295, -118, -18, null], "600 K": [-370, -178, -41, null], "900 K": [-400, -216, -64, null]}, "c": {"300 K": [-223, -31, 6, null], "600 K": [-278, -78, 9, null], "900 K": [-307, -110, 20, null]}}, "conductivity_over_relaxation_time_1e18_per_ohm_m_s": {"300 K": [0.12, 1.1, 7.3, null], "600 K": [0.11, 1.0, 7.2, null], "900 K": [0.1, 0.93, 7.1, null]}, "conductivity_over_relaxation_time_by_axis_1e18_per_ohm_m_s": {"a": {"300 K": [0.16, 1.5, 11, null], "600 K": [0.15, 1.4, 11, null], "900 K": [0.14, 1.3, 11, null]}, "c": {"300 K": [0.052, 0.25, 0.087, null], "600 K": [0.026, 0.16, 0.11, null], "900 K": [0.016, 0.11, 0.12, null]}}, "undoped_seebeck_coefficient_microvolt_per_K": {"600 K": -247, "900 K": -195}, "undoped_seebeck_coefficient_with_scattering_by_density_of_states_microvolt_per_K": {"600 K": -487, "900 K": -398}, "undoped_seebeck_coefficient_by_axis_microvolt_per_K": {"a": {"600 K": -220, "900 K": -187}, "c": {"600 K": -674, "900 K": -360}}, "undoped_conductivity_over_relaxation_time_1e18_per_ohm_m_s": {"600 K": 0.00091, "900 K": 0.02}, "undoped_conductivity_over_relaxation_time_by_axis_1e18_per_ohm_m_s": {"a": {"600 K": 0.0013, "900 K": 0.028}, "c": {"600 K": 0.00016, "900 K": 0.0025}}, "undoped_carriers_of_each_sign_per_cm3": {"600 K": 5700000000000000.0, "900 K": 1.4e+17}, "fermi_level_above_the_conduction_band_bottom_eV": {"300 K": [-0.02, 0.07, 0.41, null], "600 K": [-0.1, 0.04, 0.41, null], "900 K": [-0.19, 0.01, 0.39, null]}, "conductivity_mass_in_electron_masses": {"300 K": [0.23, 0.26, 0.39, null], "600 K": [0.26, 0.28, 0.39, null], "900 K": [0.29, 0.3, 0.39, null]}, "seebeck_mass_in_electron_masses": {"300 K": [0.19, 0.19, 0.13, null], "600 K": [0.18, 0.17, 0.15, null], "900 K": [0.17, 0.16, 0.16, null]}, "highest_power_factor_over_relaxation_time_1e10_W_per_m_K2_s": {"300 K": 1.5, "600 K": 3.0, "900 K": 4.4}, "doping_at_that_power_factor_per_cm3": {"300 K": 5e+18, "600 K": 1e+19, "900 K": 2e+19}, "seebeck_coefficient_at_that_power_factor_microvolt_per_K": {"300 K": -156, "600 K": -166, "900 K": -166}, "gap_of_these_bands_eV": 0.79}, "ground_state": {"method": "r²SCAN+rVV10", "program": "dft", "energy_above_hull_meV_per_atom": 23, "magnetic_order": "none"}, "notes_on_the_results": {"notes": ["The undoped crystal's own electrons and holes change the coefficient by 10 μV/K or more up to 10¹⁸ per cm³ at 900 K, and the second set's often at heavier doping and lower temperature too. Those values hang on the gap, and on giving electrons and holes the same relaxation time. r²SCAN usually makes a gap too narrow. HSE06 gives these bands a gap of 1.22 eV.", "The bands have a gap of 0.79 eV, against a gap of 1.06 eV without spin–orbit coupling.", "The sums count the calculated bands' states within 1.2 eV of the band edges, with BoltzTraP2's limit on the Fermi function's argument (fd._FD_XMAX) set to 60. For the second set, our script finds the mean squared velocity at each energy in bins of 0.005 meV, on up to eight randomly shifted k-meshes.", "BoltzTraP2 interpolated the bands from 209 k-points that symmetry leaves distinct, and misses further points near the edges by about 1 meV. The crystal's lattice planes lie up to 34.8 Å apart, so each k-point near a band edge was put on a line of 16 across the zone, at right angles to those planes. As a check, the sums were repeated with lines of half as many, and with a Fourier series that is smoother from one line to the next, each time with other random shifts. That changes the given tables of Seebeck coefficients and conductivities by 4% or less, with a coefficient's size taken as at least 86 μV/K and at most 500.", "The undoped values hang on the gap, and the coefficient above all on the assumption that electrons and holes have the same relaxation time. At 600 K they hold only for a perfect crystal, since a real one's defects can outnumber so few carriers. At 300 K so few carriers cross the gap that they aren't given.", "A null Seebeck coefficient at one doping is where the Fermi level would lie over 0.5 eV beyond the gap, which wasn't calculated.", "The values without an axis are for grains of all orientations side by side. It can conduct under 5% as well along c as it does at best, so the coefficient there is of little use, and a few carriers of the other sign can set it.", "The remaining notes are on the crystal's structure and ground state.", "The ground state's band edges weren't searched for again with spin–orbit coupling, so its gap with that may be too wide."]}, "run_times": {"this_property": ["r²SCAN single point, 2 runs (20 atoms): 16 s (36 k-points) and 90 s (144 k-points) on 4 vCPUs (Intel Xeon).", "r²SCAN single point with band energies, 2 runs (20 atoms, 36 k-points): 18 s (bands at 6 k-points) and 75 s (bands at 26 k-points) on 4 vCPUs.", "r²SCAN+SOC single point with band energies, 3 runs (20 atoms, 36 k-points): from 2.1 min (bands at 19 k-points) to 8.5 min (bands at 86 k-points) on 16 vCPUs (Intel Xeon), summing to 17 min.", "r²SCAN+SOC single point with band energies (20 atoms, 36 k-points, bands at 34 k-points): 5 s on one H100 GPU.", "r²SCAN+SOC single point with band energies (20 atoms, 36 k-points, bands at 13 k-points): 1.7 min on 4 vCPUs (Intel Xeon 6975P-C).", "BoltzTraP2, band interpolation and Boltzmann transport, 3 runs (20 atoms, 38 bands): from 22 s (113 irreducible k-points) to 1.9 min (209 irreducible k-points) on 4 vCPUs (AMD EPYC), summing to 4.1 min.", "Together these used 5.2 vCPU-hours and 5 s of an H100."]}}